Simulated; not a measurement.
{"formula": "La2MgTiO6", "space_group": "P2_1/c", "property": "relaxed structure and ground state", "method": {"name": "RPBE", "program": "dft", "in_general": "The crystal is relaxed with density functional theory in a plane-wave PAW code, using RPBE, a GGA functional, with spin. DFT starts from a learned potential's guess (PET-MAD or PET-OMat) where that lies near the starting structure, and from the starting structure too where the guess goes far. A few collinear magnetic orders are tried wherever a moment survives, and the relaxation keeps the starting symmetry unless such an order lowers it. All this is at 0 K, for perfectly ordered crystals, without zero-point energy, spin–orbit coupling, a Hubbard U or long-range dispersion forces."}, "values": {"volume_Å3_per_atom": 12.87, "density_g_per_cm3": 5.75, "formation_energy_eV_per_atom": -3.068, "band_gap_eV": 3.21, "least_direct_gap_eV": 3.21, "magnetic_order": "none"}, "structure": {"cell": {"a": 5.625, "b": 5.721, "c": 9.77, "beta": 125.05}, "sites": [["La", "4e", 0.2584, 0.0413, 0.7493], ["Mg", "2a", 0, 0, 0], ["Ti", "2d", 0.5, 0, 0.5], ["O", "4e", 0.1731, 0.0246, 0.2585], ["O", "4e", 0.2624, 0.701, 0.0438], ["O", "4e", 0.3464, 0.2172, 0.047]], "relaxed_in": "RPBE", "starting_structure": "a measured one from the Crystallography Open Database", "before_relaxation": {"space_group": "P2_1/c", "cell": {"a": 5.547, "b": 5.562, "c": 9.603, "beta": 125.24}, "sites": [["La", "4e", 0.2562, 0.0296, 0.7504], ["Mg", "2a", 0, 0, 0], ["Ti", "2d", 0.5, 0, 0.5], ["O", "4e", 0.1819, 0.0136, 0.2556], ["O", "4e", 0.2623, 0.7013, 0.0328], ["O", "4e", 0.3345, 0.2379, 0.0552]]}}, "measured": ["Measured at an unlisted temperature: a = 5.547 Å, b = 5.562 Å, c = 9.603 Å and β = 125.24° (Lee et al., Journal of Materials Science. Letters 19, 131, 2000; COD 1521493). The relaxed volume is 6.4% larger. In the measured cell, the relaxed fractional coordinates put every atom within 0.18 Å of its measured place."], "notes_on_the_results": {"notes": ["Relaxed La₂MgTiO₆: space group P2_1/c, 20 atoms in the primitive cell, 12.87 Å³ per atom, 5.75 g/cm³", "Neighbours: La has 8 O at 2.41 to 2.84 Å [2 more O at 3.26 to 3.28 Å]. Mg has 6 O (4 at 2.13 and 2 at 2.14 Å) [MgO₆ octahedron]. Ti has 6 O (2 at 1.99, 2 at 2.00 and 2 at 2.01 Å) [TiO₆ octahedron]. O1 has 1 Ti at 2.00 Å, 1 Mg at 2.13 Å and 2 La at 2.41 and 2.54 Å. O2 has 1 Ti at 1.99 Å, 1 Mg at 2.14 Å and 3 La (1 at 2.45, 1 at 2.70 and 1 at 2.82 Å). O3 has 1 Ti at 2.01 Å, 1 Mg at 2.13 Å and 3 La (1 at 2.45, 1 at 2.68 and 1 at 2.84 Å). The shortest La–Mg distance is 3.30 Å, La–Ti 3.30 Å, La–La 3.94 Å and Mg–Ti 4.00 Å.", "Formation energy: −3.068 eV per atom, from double hcp La (space group P6_3/mmc), hcp Mg (space group P6_3/mmc), hcp Ti (space group P6_3/mmc) and O₂ molecules.", "Magnetism: no moments survive from a start with parallel spins.", "Band gap (RPBE): 3.21 eV, direct, at Γ."]}, "run_times": {"this_calculation": ["RPBE single point, 2 runs (20 atoms): 14 s (150 k-points) and 15 s (36 k-points, spin-polarised) on 4 vCPUs (AMD EPYC).", "RPBE relaxation (20 atoms, 36 k-points, 7 steps): 75 s on 4 vCPUs (Intel Xeon).", "RPBE single point with band energies (20 atoms, 36 k-points, bands at 96 k-points): 7 s on 16 vCPUs (AMD EPYC).", "RPBE single point with band energies (20 atoms, 36 k-points, bands at 5 k-points): 7 s on 4 vCPUs (AMD EPYC).", "Together these used 9.3 vCPU-minutes."]}}